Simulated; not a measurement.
{"formula": "SnS", "space_group": "Pnma", "property": "vacancy", "of": {"defect": "S vacancy", "charge": 0}, "method": {"name": "r²SCAN+rVV10 supercell, relaxed in a fixed cell", "program": "dft", "known_error": "In 25 pure metals the vacancy's energy was 0.3 eV from the measured one on average and up to 1.1 eV off, and five vacancies other than O's in compounds with a gap were 0.2 to 1.1 eV too low; no alloy or metallic compound was checked, and of magnetic compounds only two oxides, whose O vacancies were 0.3 and 0.9 eV too high."}, "notes": ["It is in a supercell of 64 atoms that repeats every 11.9 Å.", "In the compound the chemical potential of S is at most its element's, and wherever it is lower, the vacancy costs less by as much.", "Only the neutral defect was calculated, though in a crystal with a gap a charged one may cost less.", "The values leave out spin–orbit coupling."], "caution": "The crystal's structure or ground state is in some doubt; see the notes after the results.", "structure": {"cell": {"a": 11.177, "b": 3.956, "c": 4.444}, "sites": [["Sn", "4c", 0.1186, 0.25, 0.1289], ["S", "4c", 0.3501, 0.25, 0.0154]], "relaxed_in": "r²SCAN+rVV10", "starting_structure": "a measured one from the Crystallography Open Database"}, "values": {"formation_energy_with_its_atom_put_in_its_element_eV": 2.49, "the_same_with_no_atom_moved_eV": 2.77, "element_as": "orthorhombic S₈ (space group Fddd)", "change_of_net_moment_muB": 0.0}, "ground_state": {"method": "r²SCAN+rVV10", "program": "dft", "energy_above_hull_meV_per_atom": 0, "magnetic_order": "none"}, "notes_on_the_results": {"notes": ["Relaxing moves the nearest atoms: 3 Sn by 0.29 Å inwards on average.", "The crystal's gap in r²SCAN+rVV10 is 0.98 eV, and the vacancy leaves no level deep in it, and no free electrons or holes. Its filled levels lie up to about 0.1 eV above the valence band, so any electrons that it frees lie there or lower.", "A learned potential (PET-OMat) gave DFT its first guess, and found no other low minimum by pushing the atoms around this vacancy. From the undistorted crystal, DFT reached the same energy.", "The remaining notes are on the crystal's structure and ground state.", "At its size, the gap in r²SCAN+rVV10 is typically 20 to 40% too narrow, by our tests, and can be under half the real one."]}, "run_times": {"this_property": ["The learned potential PET-OMat, relaxations of a supercell with a vacancy (63 atoms, 1 defect position): 34 s on 16 vCPUs (AMD EPYC).", "r²SCAN+rVV10 relaxation in a fixed cell, 3 runs (9 k-points): from 5.2 min to 8.8 min (both of those: 63 atoms, 5 steps) on 16 vCPUs (AMD EPYC), summing to 20 min.", "r²SCAN+rVV10 single point, 6 runs (63 atoms): from 95 s (9 k-points) to 5.6 min (9 k-points, spin-polarised) on 16 vCPUs (AMD EPYC), summing to 24 min.", "r²SCAN+rVV10 single point, 2 runs (8 atoms): 5 s (72 k-points) and 6 s (128 k-points) on 4 vCPUs (AMD EPYC).", "Together these used 12 vCPU-hours.", "Its runs, timed or not, include those on the perfect crystal, but not any shared ones behind its element's energy."]}}